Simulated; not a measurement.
{"formula": "BaPd2Zn2", "space_group": "Fddd", "property": "relaxed structure and formation energy", "method": {"name": "r²SCAN", "program": "dft", "known_error": "On alloys and other crystals with few anions or none in our tests, it missed measured formation enthalpies by 0.05 eV per atom and volumes by 1.5% on average. Its competing phases and elements may have used any of our builds. Put on one zero, their energies agreed within 0.13 meV per atom in nine of ten, but about one magnetic run in fifty ended in another state."}, "notes": ["A learned potential took the relaxation's first steps, and DFT finished it. No distortion of lower symmetry was looked for, except any that an order of spins or orbitals brings, so the crystal may be unstable against one.", "The hull is built from a list of measured and predicted phases of these elements, in the same method. Most of those were relaxed by a learned potential and then loosely by DFT, which in a few left the potential's cell as it was.", "In our tests the cohesive energies of 22 transition metals missed by 0.4 eV per atom on average, and a compound carries its elements' errors in proportion.", "The states at the Fermi level are averaged over about 0.1 eV.", "The formation energy is relative to bcc Ba, fcc Pd (ferromagnetic in r²SCAN, unlike the real metal; the moments lower that metal by about 10 meV per Pd atom) and hcp Zn.", "Our list of phases has no other structure of this formula, so none was compared."], "structure": {"origin_choice": 2, "cell": {"a": 5.945, "b": 10.306, "c": 14.63}, "sites": [["Ba", "8a", 0.125, 0.125, 0.125], ["Pd", "16g", 0.125, 0.125, 0.5005], ["Zn", "16f", 0.125, 0.455, 0.125]], "relaxed_in": "r²SCAN", "before_relaxation": {"source": "a calculated one from the Alexandria database", "space_group": "Fddd", "origin_choice": 2, "cell": {"a": 5.943, "b": 10.347, "c": 15.018}, "sites": [["Ba", "8a", 0.125, 0.125, 0.125], ["Pd", "16g", 0.125, 0.125, 0.5007], ["Zn", "16f", 0.125, 0.4545, 0.125]]}}, "values": {"formation_energy_eV_per_atom": -0.549, "energy_above_hull_meV_per_atom": 34, "cohesive_energy_eV_per_atom": 3.19, "band_gap_eV": 0.0, "states_at_fermi_level_per_eV_per_atom": 0.39, "unenhanced_sommerfeld_coefficient_mJ_per_K2_per_mol_of_atoms": 0.92, "density_g_per_cm3": 7.13, "volume_Å3_per_atom": 22.41, "magnetic_order": "none", "dimensions_of_bonding": 3, "is_polar": false, "nearest_neighbours_Å": {"Pd–Zn": 2.5, "Ba–Zn": 3.4}, "neighbours": {"Ba": "10 Zn (2 at 3.40, 4 at 3.45 and 4 at 4.03 Å) and 8 Pd (4 at 3.49 and 4 at 3.50 Å)", "Pd": "4 Zn (2 at 2.50 and 2 at 2.53 Å), 2 Pd at 2.97 Å and 4 Ba (2 at 3.49 and 2 at 3.50 Å)", "Zn": "4 Pd (2 at 2.50 and 2 at 2.53 Å), 3 Zn (2 at 3.40 and 1 at 3.50 Å) and 5 Ba (1 at 3.40, 2 at 3.45 and 2 at 4.03 Å)"}, "lowest_mixture_of_other_formulas": [{"formula": "BaPd3Zn2", "space_group": "P6/mmm", "share_of_atoms": 0.4, "formation_energy_eV_per_atom": -0.656, "structure_is_from": "Alexandria"}, {"formula": "BaPd2Zn3", "space_group": "Cmcm", "share_of_atoms": 0.4, "formation_energy_eV_per_atom": -0.529, "structure_is_from": "OQMD"}, {"formula": "BaPdZn", "space_group": "P6_3/mmc", "share_of_atoms": 0.2, "formation_energy_eV_per_atom": -0.546, "structure_is_from": "OQMD"}], "energy_above_that_mixture_meV_per_atom": 34}, "notes_on_the_results": {"notes": ["The relaxed crystal is itself among the listed phases, one from Alexandria.", "No lower state came from starting with parallel spins."]}, "run_times": {"relaxation_and_ground_state": ["The learned potential PET-MAD, first guess at the structure, which DFT may not use (10 atoms): 14 s on 4 vCPUs (Intel Xeon).", "r²SCAN single point, 5 runs (10 atoms): from 14 s (48 k-points, spin-polarised) to 33 s (480 k-points) on 4 vCPUs (AMD EPYC), summing to 99 s.", "r²SCAN relaxation (10 atoms, 240 k-points, 6 steps): 18 s on 16 vCPUs (AMD EPYC).", "r²SCAN single point with band energies (10 atoms, 240 k-points, bands at 195 k-points): 24 s on 16 vCPUs (AMD EPYC).", "Together these used 19 vCPU-minutes."]}}